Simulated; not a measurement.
{"formula": "La5MgRe3O16", "space_group": "P-1", "property": "electric field gradients and quadrupole couplings", "method": {"name": "r²SCAN", "program": "dft", "known_error": "In our tests on 74 crystals, none a known magnet or with a U, 83 quadrupole couplings lay typically 10% from the measured ones, but small ones can be far off, and in four salts with nearly degenerate d orbitals Fe's Mössbauer splittings were mostly 1.6 to 3 times too large."}, "notes": ["The gradients are for atoms at rest. Vzz is the tensor's principal value of largest size. A coupling is the size of eQVzz/h, for the isotope's tabulated quadrupole moment Q (Stone, IAEA, INDC(NDS)-0833, 2021). A site's number counts its element's sites in the structure's order. The gradients are calculated with harder PAW data than usual, which can change the gradients at elements other than Re by about a tenth.", "Spin–orbit coupling is left out, which can move the gradients at and beside Re. In our tests it moved some heavy elements' by next to nothing, and Bi's in Bi₂Se₃ by over half.", "The gradients are those of the magnetic state, whose order, uneven filling of the orbitals or slight distortion can give a site a gradient or an asymmetry that the structure's symmetry forbids. Where it makes a site's atoms differ, the largest is given. An NQR line leaves out the hyperfine field of that order, which would split it.", "The remaining notes are on the crystal's structure and ground state.", "The magnetic orders were compared without spin–orbit coupling, which is strong on Re, and can change which is lowest.", "r²SCAN can choose the wrong magnetic order, or give one to a crystal that really has none."], "caution": "Some of these results are doubtful; see the notes after them.", "structure": {"cell": {"a": 5.637, "b": 5.638, "c": 10.17, "alpha": 93.47, "beta": 93.28, "gamma": 90.87}, "sites": [["La", "1a", 0, 0, 0], ["La", "2i", 0.0325, 0.5066, 0.7036], ["La", "2i", 0.4857, 0.9738, 0.3036], ["Mg", "1h", 0.5, 0.5, 0.5], ["Re", "1b", 0, 0, 0.5], ["Re", "2i", 0.4447, 0.4439, 0.105], ["O", "2i", 0.0726, 0.0742, 0.6847], ["O", "2i", 0.1917, 0.28, 0.4639], ["O", "2i", 0.2249, 0.2207, 0.1749], ["O", "2i", 0.2289, 0.6956, 0.1341], ["O", "2i", 0.2961, 0.8002, 0.499], ["O", "2i", 0.2975, 0.7647, 0.8655], ["O", "2i", 0.3099, 0.3051, 0.935], ["O", "2i", 0.4581, 0.4577, 0.6987]], "relaxed_in": "r²SCAN", "starting_structure": "a measured one from the Crystallography Open Database"}, "values": {"sites": {"La1": {"Vzz_1e21_V_per_m2": 12.9, "asymmetry": 0.95, "isotope": "139La", "quadrupole_coupling_size_MHz": 64.4, "highest_NQR_line_MHz": 12.5}, "La2": {"Vzz_1e21_V_per_m2": -17.2, "asymmetry": 0.09, "isotope": "139La", "quadrupole_coupling_size_MHz": 85.7, "highest_NQR_line_MHz": 18.3}, "La3": {"Vzz_1e21_V_per_m2": -9.98, "asymmetry": 0.88, "isotope": "139La", "quadrupole_coupling_size_MHz": 49.7, "highest_NQR_line_MHz": 9.78}, "Mg": {"Vzz_1e21_V_per_m2": 0.8, "asymmetry": 0.46, "isotope": "25Mg", "quadrupole_coupling_size_MHz": 3.86, "highest_NQR_line_MHz": 1.12}, "Re1": {"Vzz_1e21_V_per_m2": 19.1, "asymmetry": 0.12, "Vzz_axis": "towards a neighbouring O", "isotope": "187Re", "quadrupole_coupling_size_MHz": 898, "highest_NQR_line_MHz": 269}, "Re2": {"Vzz_1e21_V_per_m2": 30.1, "asymmetry": 0.31, "Vzz_axis": "at 81° to its shortest bond (to O)", "isotope": "187Re", "quadrupole_coupling_size_MHz": 1411, "highest_NQR_line_MHz": 415}, "O1": {"Vzz_1e21_V_per_m2": -2.63, "asymmetry": 0.47, "isotope": "17O", "quadrupole_coupling_size_MHz": 1.63, "highest_NQR_line_MHz": 0.47}, "O2": {"Vzz_1e21_V_per_m2": 3.1, "asymmetry": 0.89, "isotope": "17O", "quadrupole_coupling_size_MHz": 1.92, "highest_NQR_line_MHz": 0.516}, "O3": {"Vzz_1e21_V_per_m2": -4.62, "asymmetry": 0.97, "isotope": "17O", "quadrupole_coupling_size_MHz": 2.86, "highest_NQR_line_MHz": 0.76}, "O4": {"Vzz_1e21_V_per_m2": 4.18, "asymmetry": 0.98, "isotope": "17O", "quadrupole_coupling_size_MHz": 2.59, "highest_NQR_line_MHz": 0.688}, "O5": {"Vzz_1e21_V_per_m2": 4.27, "asymmetry": 0.07, "isotope": "17O", "quadrupole_coupling_size_MHz": 2.64, "highest_NQR_line_MHz": 0.792}, "O6": {"Vzz_1e21_V_per_m2": -4.28, "asymmetry": 0.95, "isotope": "17O", "quadrupole_coupling_size_MHz": 2.65, "highest_NQR_line_MHz": 0.707}, "O7": {"Vzz_1e21_V_per_m2": -5.87, "asymmetry": 0.21, "isotope": "17O", "quadrupole_coupling_size_MHz": 3.63, "highest_NQR_line_MHz": 1.08}, "O8": {"Vzz_1e21_V_per_m2": 5.44, "asymmetry": 0.17, "isotope": "17O", "quadrupole_coupling_size_MHz": 3.37, "highest_NQR_line_MHz": 1.0}}}, "ground_state": {"method": "r²SCAN", "program": "dft", "energy_above_hull_meV_per_atom": 9, "magnetic_order": "antiferromagnetic"}, "notes_on_the_results": {"notes": ["By Löwdin's projections, Re1's d orbitals hold 4.82 electrons, and dxy + dx²−y² − (dxz + dyz)/2 − dz² is +0.27, with z along the axis of Vzz; Re2's d orbitals hold 4.87 electrons, and dxy + dx²−y² − (dxz + dyz)/2 − dz² is +0.31, with z along the axis of Vzz. These counts move charge from anions to cations, so they compare only between sites with like neighbours, and to about 0.03 electron. A positive imbalance makes Vzz more positive, but uneven p orbitals, which aren't counted, often outweigh it.", "Where the asymmetry is near 1, Vzz's sign and axis say little.", "The remaining notes are on the crystal's structure and ground state.", "Without a U, the gap in r²SCAN of a compound with moments on an open d shell can be several times too narrow."]}, "run_times": {"this_property": ["r²SCAN single point with electric field gradients (50 atoms, 64 k-points, spin-polarised, 800 eV cutoff): 12 min on 16 vCPUs (AMD EPYC).", "r²SCAN single point (50 atoms, 64 k-points, spin-polarised): 3.9 min on 16 vCPUs (AMD EPYC).", "Together these used 4.2 vCPU-hours."]}}